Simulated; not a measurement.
{"material": "ScNi₅ on ZnO(000-1)", "family": "contacts to zinc oxide and gallium oxide", "design": {"semiconductor": "ZnO", "face": "(000-1)", "contact": "ScNi5"}, "name": "ScNi₅ on ZnO(000-1)", "semiconductor": "ZnO", "semiconductor_face": "(000-1)", "contact": "ScNi5", "contact_structure": "relaxed from COD 1523295", "contact_space_group": "P6/mmm", "spin": "collinear, started from parallel moments", "terminating_element": null, "segregated_element": null, "method": "Periodic cells of alternating semiconductor and contact, each with two interfaces and its own orientation of the contact, which takes the strain. The learned potential PET-MAD chose each cell's endings and arrangement. Our DFT code then relaxed all but the semiconductor's middle in r²SCAN (PAW, 480 eV). A barrier joins r²SCAN's Fermi level to the bulk's HSE06 band edges through the electrostatic potential in that middle, with spin–orbit coupling in the valence edge. It is the named face's, and the interface energy is the mean of that face's and the opposite one's. The interface energy is against the bulk semiconductor and the strained contact, whose strain energy is r²SCAN's, at the chemical potentials given, which are in the middle of any range that is left free, and against the pure element for any added atoms. What any stress in that crystal adds to their difference is taken out. The comparison with measurements doesn't test that strain energy. The interface energy with no reservoir has each cell at the potentials that favour it least, of those that the two crystals allow. A relaxation has settled once its forces are under 0.12 eV/Å and the next step promises under 0.03 eV, or once they are under 0.35 eV/Å and two steps have gained under 0.03 eV.", "check_against_measurements": {"summary": "This method failed its comparison with measurements on such contacts. Against published electron barriers of 28 contacts on ZnO and β-Ga₂O₃, it was 0.57 eV off (root mean square), and 0.28 eV too low on average. The difference between two contacts was 0.75 eV off, which is worse than the 0.25 eV of predicting none, as it makes barriers vary with the metal far more than measured ones do. Compounds and interface energies are unchecked. That comparison came before the search was made to favour stoichiometric faces, and a rerun of most of its cases was still worse than predicting none. The calculated gaps of ZnO and β-Ga₂O₃ are only 2.50 and 4.19 eV, against a measured 3.35 (as quoted in Allen's thesis, University of Canterbury, 2008) and 4.88 (as quoted by Mock et al., Physical Review B 96, 245205, 2017), so hole barriers are probably too low. So these values are this method's, and aren't known to be a real contact's.", "properties": {}}, "notes": ["on this polar face the barrier is rough, as the potential's slope in the semiconductor's middle is followed in a straight line to the face", "every interface is clean and at 0 K; the search lets the outer 3 to 4 Å of each crystal mix, which for a reactive metal can take up most or all of the contact, as that may be only 11 Å thick", "the search is short and can miss the lowest arrangement, and the barriers have no image lowering or band bending", "the k-mesh is shifted to leave out the zone's centre, so states at a band's very edge aren't sampled; a negative barrier means that the Fermi level lies in the band, and its size is rough", "VASP supplied the band edges' small steps from the k-mesh to the true extrema, and the spin–orbit shift", "in choosing the cells, any more or less O than a stoichiometric face has was priced at whichever end of the semiconductor's range of chemical potentials favours it least", "the search could add or remove outer atoms, so the element that meets the contact needn't be the one that usually ends this face"], "caution": "Some of these results are doubtful; see the notes after them.", "electron_barrier_eV": null, "hole_barrier_eV": null, "hse06_band_gap_eV": 2.5, "interface_energy_J_per_m2": -1.27, "interface_energy_with_no_reservoir_J_per_m2": -0.18, "values_are": "means over the cells", "cells_without_a_result": 0, "barrier_standard_error_eV": null, "barrier_standard_error_is": null, "chemical_potentials_against_the_elements_eV": {"Zn": -1.64, "O": -1.64, "Sc": -0.8, "Ni": -0.16}, "cells": [{"contact_face": "(10-10)", "contact_strains_percent": [5.9, -6.8], "area_angstrom2": 54.5, "formula": "Ni48O53Sc15Zn51", "electron_barrier_eV": null, "hole_barrier_eV": null, "interface_energy_J_per_m2": -1.4, "rough_electron_barrier_at_the_opposite_face_eV": null, "depth_of_the_deepest_atom_whose_bonding_differs_from_the_bulks_angstrom": 5.4, "k_mesh": [4, 4, 1], "largest_force_eV_per_angstrom": 0.082, "relaxation_settled": true, "thickest_mixed_layer_angstrom": 3.6, "contact_atoms": 63, "contact_atoms_over_3.6_angstrom_from_the_semiconductors": 35, "structure_from_the_learned_potential": {"lattice_angstrom": [[-3.239, 5.61, 0.0], [-6.478, -5.61, 0.0], [-3.003, -2.752, 37.613]], "species": ["Ni", "Ni", "Ni", "Ni", "Ni", "Ni", "Ni", "Ni", "Ni", "Ni", "Ni", "Ni", "Zn", "Zn", "Sc", "Ni", "Ni", "Ni", "Zn", "Zn", "O", "O", "O", "Sc", "Sc", "O", "O", "O", "Sc", "Sc", "O", "O", "Zn", "O", "O", "O", "O", "Zn", "Zn", "Zn", "Zn", "Zn", "Zn", "Zn", "Zn", "Zn", "Zn", "Zn", "O", "O", "O", "O", "O", "O", "Zn", "Zn", "Zn", "Zn", "Zn", "Zn", "O", "O", "O", "O", "O", "O", "Zn", "Zn", "Zn", "Zn", "Zn", "Zn", "O", "O", "O", "O", "O", "O", "Zn", "Zn", "Zn", "Zn", "Zn", "Zn", "O", "O", "O", "O", "O", "O", "Zn", "Zn", "Zn", "Zn", "Zn", "Zn", "O", "O", "O", "O", "O", "O", "Zn", "Zn", "Zn", "Zn", "Zn", "Zn", "O", "O", "O", "O", "O", "O", "Sc", "Zn", "Zn", "Zn", "Zn", "Zn", "O", "O", "O", "O", "O", "Ni", "Ni", "Ni", "Sc", "Sc", "Sc", "Ni", "Ni", "Ni", "Ni", "Ni", "Ni", "Ni", "Ni", "Ni", "Ni", "Ni", "Ni", "Sc", "Sc", "Sc", "Ni", "Ni", "Ni", "Ni", "Ni", "Ni", "Ni", "Ni", "Ni", "Ni", "Ni", "Ni", "Ni", "Ni", "Ni", "Sc", "Sc", "Sc", "Ni", "Ni", "Ni"], "cartesian_positions_angstrom": [[-3.621, -1.973, -15.78], [-8.022, -0.1, -15.781], [-2.571, 1.792, -15.602], [-3.442, 4.336, -15.348], [-5.574, -3.252, -15.113], [-6.401, 1.301, -15.042], [-4.261, 0.405, -14.885], [-2.292, -0.659, -14.298], [-7.821, -2.242, -14.466], [-4.719, 2.702, -14.382], [-5.871, -0.971, -14.142], [-7.09, -4.726, -14.188], [-3.939, -2.528, -13.545], [-2.784, 1.603, -13.152], [-7.985, 0.232, -13.226], [-3.42, 4.175, -13.064], [-6.204, -2.918, -12.78], [-5.582, 1.308, -12.704], [-5.537, 3.845, -12.027], [-4.962, -0.798, -11.838], [-2.383, 1.523, -11.141], [-8.154, 0.08, -11.126], [-3.798, 3.959, -11.069], [-0.56, 0.52, -10.921], [-8.095, -2.015, -10.956], [-6.304, -3.088, -10.862], [-5.535, 1.306, -10.716], [-3.691, -1.61, -10.496], [-7.48, 2.033, -10.773], [-3.882, 2.062, -9.925], [-0.48, 0.5, -8.939], [-8.684, -2.328, -9.03], [-3.478, -1.488, -8.514], [-3.508, 0.53, -8.265], [-4.967, -2.685, -7.706], [-5.041, 3.044, -8.005], [-6.798, 0.012, -7.531], [-6.88, -1.968, -7.736], [-3.481, 4.376, -7.865], [-1.786, 1.524, -7.842], [-8.592, 0.931, -7.704], [-5.259, 1.106, -7.634], [-6.6, -0.027, -5.452], [-4.814, 2.956, -5.583], [-4.862, -2.772, -5.628], [-3.231, 0.062, -5.364], [-8.028, -2.914, -5.674], [0.035, -0.118, -5.669], [-8.146, 0.994, -4.913], [-3.245, -1.837, -5.001], [-6.459, -1.873, -4.909], [-4.907, 1.003, -5.153], [-3.159, 3.637, -4.871], [-1.566, 0.843, -4.873], [-8.097, 0.935, -2.929], [-3.239, -1.87, -2.929], [-6.478, -1.87, -2.929], [-4.858, 0.935, -2.929], [-3.239, 3.74, -2.929], [-1.619, 0.935, -2.929], [-6.478, 0.0, -2.296], [-4.858, 2.805, -2.296], [-4.858, -2.805, -2.296], [-3.239, 0.0, -2.296], [-8.097, -2.805, -2.296], [0.0, 0.0, -2.296], [-6.478, 0.0, -0.316], [-4.858, 2.805, -0.316], [-4.858, -2.805, -0.316], [-3.239, 0.0, -0.316], [-8.097, -2.805, -0.316], [0.0, 0.0, -0.316], [-8.097, 0.935, 0.316], [-3.239, -1.87, 0.316], [-6.478, -1.87, 0.316], [-4.858, 0.935, 0.316], [-3.239, 3.74, 0.316], [-1.619, 0.935, 0.316], [-8.097, 0.935, 2.296], [-3.239, -1.87, 2.296], [-6.478, -1.87, 2.296], [-4.858, 0.935, 2.296], [-3.239, 3.74, 2.296], [-1.619, 0.935, 2.296], [-6.478, 0.0, 2.929], [-4.858, 2.805, 2.929], [-4.858, -2.805, 2.929], [-3.239, 0.0, 2.929], [-8.097, -2.805, 2.929], [0.0, 0.0, 2.929], [-6.477, 0.002, 4.891], [-4.875, 2.803, 4.894], [-4.831, -2.822, 4.906], [-3.246, -0.022, 4.9], [-8.108, -2.801, 4.904], [0.0, 0.014, 4.894], [-8.092, 0.92, 5.562], [-3.232, -1.874, 5.602], [-6.464, -1.875, 5.502], [-4.858, 0.935, 5.547], [-3.259, 3.75, 5.532], [-1.631, 0.932, 5.532], [-6.388, -1.856, 7.44], [-3.354, 3.776, 7.474], [-1.667, 0.904, 7.48], [-4.85, 0.945, 7.497], [-8.075, 0.872, 7.529], [-3.203, -1.884, 7.588], [-8.108, -2.757, 7.982], [-4.846, -2.854, 8.136], [-6.439, -0.034, 8.191], [-0.036, 0.02, 8.173], [-3.258, -0.001, 8.213], [-4.842, 2.767, 8.272], [-8.133, -2.583, 9.949], [-4.774, -2.943, 10.083], [-6.109, 0.102, 10.151], [-0.134, 0.158, 10.143], [-3.52, 0.092, 10.186], [-4.875, 2.536, 10.313], [-1.784, 1.149, 10.618], [-8.003, 0.759, 10.638], [-6.418, -1.914, 10.651], [-3.228, -1.871, 10.66], [-3.31, 3.838, 10.696], [-4.909, 0.864, 12.211], [-6.241, -2.715, 12.369], [-3.723, 4.468, 12.421], [-7.752, 0.207, 12.594], [-2.306, 1.476, 12.628], [-3.389, -1.885, 12.672], [-5.642, -0.931, 13.763], [-4.391, 2.686, 13.792], [-6.627, -4.726, 13.809], [-6.103, 1.363, 14.362], [-5.009, -3.27, 14.39], [-1.774, -0.579, 14.379], [-3.944, 0.377, 14.421], [-7.181, -2.417, 14.504], [-2.856, 4.164, 14.577], [-7.665, -0.064, 15.258], [-2.34, 1.802, 15.254], [-3.37, -1.948, 15.287], [-5.54, -1.015, 16.539], [-4.459, 2.724, 16.543], [-6.617, -4.715, 16.536], [-2.848, -0.062, 16.498], [-8.196, -1.956, 16.572], [-7.168, 1.798, 16.522], [-3.376, -1.946, 17.846], [-2.302, 1.8, 17.878], [-7.71, -0.064, 17.858], [-6.085, 1.317, 18.604], [-1.745, -0.525, 18.5], [-7.17, -2.416, 18.661], [-3.92, 0.386, 18.554], [-2.848, 4.138, 18.583], [-5.0, -3.337, 18.597], [-5.548, -1.002, 19.296], [-4.467, 2.72, 19.283], [-6.642, -4.71, 19.313], [-7.726, -0.18, 20.556], [-3.428, -1.842, 20.56], [-2.32, 1.849, 20.643], [-4.915, 0.807, 20.653], [-4.034, 4.642, 20.57], [-5.993, -2.851, 20.722]]}, "structure_relaxed_in_r2scan": {"lattice_angstrom": [[-3.239, 5.61, 0.0], [-6.478, -5.61, 0.0], [-3.008, -2.741, 37.642]], "species": ["Ni", "Ni", "Ni", "Ni", "Ni", "Ni", "Ni", "Ni", "Ni", "Ni", "Ni", "Ni", "Zn", "Zn", "Sc", "Ni", "Ni", "Ni", "Zn", "Zn", "O", "O", "O", "Sc", "Sc", "O", "O", "O", "Sc", "Sc", "O", "O", "Zn", "O", "O", "O", "O", "Zn", "Zn", "Zn", "Zn", "Zn", "Zn", "Zn", "Zn", "Zn", "Zn", "Zn", "O", "O", "O", "O", "O", "O", "Zn", "Zn", "Zn", "Zn", "Zn", "Zn", "O", "O", "O", "O", "O", "O", "Zn", "Zn", "Zn", "Zn", "Zn", "Zn", "O", "O", "O", "O", "O", "O", "Zn", "Zn", "Zn", "Zn", "Zn", "Zn", "O", "O", "O", "O", "O", "O", "Zn", "Zn", "Zn", "Zn", "Zn", "Zn", "O", "O", "O", "O", "O", "O", "Zn", "Zn", "Zn", "Zn", "Zn", "Zn", "O", "O", "O", "O", "O", "O", "Sc", "Zn", "Zn", "Zn", "Zn", "Zn", "O", "O", "O", "O", "O", "Ni", "Ni", "Ni", "Sc", "Sc", "Sc", "Ni", "Ni", "Ni", "Ni", "Ni", "Ni", "Ni", "Ni", "Ni", "Ni", "Ni", "Ni", "Sc", "Sc", "Sc", "Ni", "Ni", "Ni", "Ni", "Ni", "Ni", "Ni", "Ni", "Ni", "Ni", "Ni", "Ni", "Ni", "Ni", "Ni", "Sc", "Sc", "Sc", "Ni", "Ni", "Ni"], "cartesian_positions_angstrom": [[-3.623, -1.978, -15.774], [-8.03, -0.107, -15.775], [-2.565, 1.786, -15.62], [-3.437, 4.312, -15.346], [-5.572, -3.264, -15.132], [-6.408, 1.288, -15.052], [-4.262, 0.407, -14.893], [-2.284, -0.656, -14.285], [-7.841, -2.257, -14.434], [-4.756, 2.703, -14.38], [-5.883, -0.989, -14.185], [-7.073, -4.742, -14.178], [-3.933, -2.564, -13.542], [-2.788, 1.602, -13.166], [-7.955, 0.236, -13.204], [-3.419, 4.173, -13.076], [-6.195, -2.933, -12.792], [-5.565, 1.296, -12.69], [-5.531, 3.851, -12.022], [-4.939, -0.826, -11.935], [-2.396, 1.538, -11.15], [-8.154, 0.09, -11.127], [-3.789, 3.955, -11.046], [-0.568, 0.53, -10.946], [-8.103, -2.018, -10.965], [-6.317, -3.099, -10.837], [-5.548, 1.382, -10.704], [-3.704, -1.585, -10.527], [-7.496, 2.046, -10.711], [-3.884, 2.081, -9.908], [-0.492, 0.476, -8.955], [-8.642, -2.328, -9.014], [-3.454, -1.469, -8.548], [-3.505, 0.539, -8.294], [-4.967, -2.696, -7.738], [-5.032, 3.041, -8.051], [-6.792, 0.003, -7.54], [-6.885, -1.976, -7.757], [-3.464, 4.37, -7.873], [-1.774, 1.512, -7.848], [-8.594, 0.925, -7.732], [-5.255, 1.104, -7.645], [-6.61, -0.025, -5.465], [-4.814, 2.959, -5.586], [-4.863, -2.763, -5.648], [-3.232, 0.066, -5.378], [-8.042, -2.915, -5.674], [0.02, -0.11, -5.665], [-8.154, 1.001, -4.907], [-3.243, -1.833, -4.993], [-6.464, -1.871, -4.903], [-4.908, 1.004, -5.138], [-3.156, 3.636, -4.864], [-1.569, 0.842, -4.86], [-8.097, 0.935, -2.929], [-3.239, -1.87, -2.929], [-6.478, -1.87, -2.929], [-4.858, 0.935, -2.929], [-3.239, 3.74, -2.929], [-1.619, 0.935, -2.929], [-6.478, 0.0, -2.296], [-4.858, 2.805, -2.296], [-4.858, -2.805, -2.296], [-3.239, 0.0, -2.296], [-8.097, -2.805, -2.296], [0.0, 0.0, -2.296], [-6.478, 0.0, -0.316], [-4.858, 2.805, -0.316], [-4.858, -2.805, -0.316], [-3.239, 0.0, -0.316], [-8.097, -2.805, -0.316], [0.0, 0.0, -0.316], [-8.097, 0.935, 0.316], [-3.239, -1.87, 0.316], [-6.478, -1.87, 0.316], [-4.858, 0.935, 0.316], [-3.239, 3.74, 0.316], [-1.619, 0.935, 0.316], [-8.097, 0.935, 2.296], [-3.239, -1.87, 2.296], [-6.478, -1.87, 2.296], [-4.858, 0.935, 2.296], [-3.239, 3.74, 2.296], [-1.619, 0.935, 2.296], [-6.478, 0.0, 2.929], [-4.858, 2.805, 2.929], [-4.858, -2.805, 2.929], [-3.239, 0.0, 2.929], [-8.097, -2.805, 2.929], [0.0, 0.0, 2.929], [-6.474, 0.001, 4.896], [-4.876, 2.803, 4.9], [-4.828, -2.823, 4.911], [-3.248, -0.024, 4.906], [-8.107, -2.8, 4.91], [-0.001, 0.015, 4.898], [-8.091, 0.917, 5.556], [-3.232, -1.874, 5.6], [-6.46, -1.877, 5.499], [-4.856, 0.935, 5.542], [-3.259, 3.75, 5.525], [-1.633, 0.932, 5.528], [-6.382, -1.861, 7.446], [-3.353, 3.778, 7.476], [-1.672, 0.908, 7.487], [-4.85, 0.943, 7.509], [-8.07, 0.868, 7.538], [-3.2, -1.882, 7.608], [-8.107, -2.756, 7.98], [-4.841, -2.861, 8.134], [-6.438, -0.04, 8.183], [-0.037, 0.026, 8.164], [-3.257, -0.001, 8.214], [-4.838, 2.765, 8.258], [-8.136, -2.568, 9.949], [-4.766, -2.951, 10.095], [-6.101, 0.097, 10.168], [-0.147, 0.151, 10.146], [-3.531, 0.105, 10.214], [-4.872, 2.533, 10.34], [-1.788, 1.158, 10.6], [-8.008, 0.739, 10.625], [-6.4, -1.918, 10.604], [-3.226, -1.875, 10.652], [-3.324, 3.837, 10.663], [-4.911, 0.864, 12.2], [-6.247, -2.722, 12.359], [-3.738, 4.488, 12.42], [-7.786, 0.179, 12.595], [-2.268, 1.506, 12.636], [-3.383, -1.874, 12.67], [-5.642, -0.932, 13.742], [-4.392, 2.69, 13.775], [-6.623, -4.725, 13.81], [-6.108, 1.367, 14.333], [-5.007, -3.268, 14.402], [-1.77, -0.577, 14.408], [-3.94, 0.378, 14.397], [-7.183, -2.416, 14.496], [-2.85, 4.17, 14.562], [-7.656, -0.062, 15.247], [-2.346, 1.806, 15.25], [-3.374, -1.946, 15.283], [-5.543, -1.014, 16.55], [-4.462, 2.735, 16.554], [-6.617, -4.724, 16.542], [-2.869, -0.054, 16.503], [-8.201, -1.95, 16.562], [-7.144, 1.79, 16.525], [-3.389, -1.936, 17.856], [-2.294, 1.799, 17.88], [-7.711, -0.062, 17.872], [-6.09, 1.319, 18.629], [-1.758, -0.518, 18.521], [-7.164, -2.41, 18.659], [-3.924, 0.403, 18.568], [-2.852, 4.134, 18.582], [-4.997, -3.344, 18.607], [-5.536, -1.001, 19.311], [-4.478, 2.728, 19.3], [-6.64, -4.712, 19.317], [-7.736, -0.19, 20.56], [-3.424, -1.844, 20.567], [-2.314, 1.861, 20.641], [-4.909, 0.814, 20.677], [-4.014, 4.636, 20.585], [-6.003, -2.854, 20.736]]}}, {"contact_face": "(0001)", "contact_strains_percent": [5.2, 5.2], "area_angstrom2": 63.6, "formula": "Ni48O63Sc16Zn61", "electron_barrier_eV": null, "hole_barrier_eV": null, "interface_energy_J_per_m2": -1.14, "rough_electron_barrier_at_the_opposite_face_eV": null, "depth_of_the_deepest_atom_whose_bonding_differs_from_the_bulks_angstrom": 5.5, "k_mesh": [4, 4, 1], "largest_force_eV_per_angstrom": 0.078, "relaxation_settled": true, "thickest_mixed_layer_angstrom": 3.2, "contact_atoms": 64, "contact_atoms_over_3.6_angstrom_from_the_semiconductors": 32, "structure_from_the_learned_potential": {"lattice_angstrom": [[6.478, 5.61, 0.0], [-8.097, 2.805, 0.0], [-0.989, 3.055, 36.979]], "species": ["Ni", "Ni", "Ni", "Ni", "Ni", "Ni", "Ni", "Ni", "Ni", "Zn", "Sc", "Sc", "Ni", "Ni", "Ni", "Ni", "Ni", "O", "O", "Sc", "O", "O", "O", "Zn", "Zn", "O", "Sc", "Sc", "Zn", "Zn", "O", "O", "O", "O", "O", "O", "O", "Zn", "Zn", "Zn", "O", "Zn", "Zn", "Zn", "Zn", "Zn", "Zn", "Zn", "Zn", "Zn", "Zn", "Zn", "O", "O", "O", "O", "O", "O", "O", "Zn", "Zn", "Zn", "Zn", "Zn", "Zn", "Zn", "O", "O", "O", "O", "O", "O", "O", "Zn", "Zn", "Zn", "Zn", "Zn", "Zn", "Zn", "O", "O", "O", "O", "O", "O", "O", "Zn", "Zn", "Zn", "Zn", "Zn", "Zn", "Zn", "O", "O", "O", "O", "O", "O", "O", "Zn", "Zn", "Zn", "Zn", "Zn", "Zn", "Zn", "O", "O", "O", "O", "O", "O", "O", "Zn", "Zn", "Zn", "Zn", "Zn", "Zn", "Zn", "O", "O", "O", "O", "O", "O", "O", "Zn", "Zn", "Zn", "Sc", "Zn", "Sc", "Zn", "O", "O", "O", "O", "O", "O", "O", "Ni", "Ni", "Ni", "Ni", "Zn", "Zn", "Sc", "Sc", "Sc", "Ni", "Ni", "Ni", "Ni", "Ni", "Ni", "Ni", "Ni", "Ni", "Sc", "Sc", "Sc", "Ni", "Ni", "Ni", "Ni", "Ni", "Ni", "Ni", "Ni", "Ni", "Ni", "Ni", "Ni", "Ni", "Ni", "Ni", "Sc", "Sc", "Sc", "Ni", "Ni", "Ni", "Ni", "Ni", "Ni"], "cartesian_positions_angstrom": [[-1.82, 4.251, -15.044], [-3.568, 6.11, -14.956], [0.488, 4.913, -15.014], [5.441, 5.729, -14.71], [-0.234, 2.413, -14.965], [2.959, 5.279, -14.944], [-4.213, 3.797, -14.827], [-6.608, 3.526, -14.76], [1.404, 7.167, -14.786], [1.915, 3.212, -14.058], [-1.018, 6.628, -13.572], [-2.745, 1.902, -13.361], [3.932, 4.283, -12.943], [-0.468, 3.85, -13.092], [-2.77, 4.787, -13.051], [1.581, 5.5, -12.959], [-5.031, 4.534, -12.744], [4.931, 5.932, -12.737], [-0.72, 7.402, -11.752], [0.154, 0.966, -11.762], [-0.161, 2.995, -11.431], [-5.992, 4.253, -11.129], [-3.141, 2.092, -11.249], [-0.688, 5.808, -10.437], [-3.331, 5.769, -11.03], [1.284, 5.621, -11.074], [1.744, 3.587, -10.847], [-5.234, 2.189, -11.126], [-1.97, 3.691, -10.951], [4.009, 5.967, -10.639], [3.629, 4.168, -10.083], [5.832, 6.346, -9.856], [-5.86, 2.225, -9.261], [1.423, 2.996, -8.735], [-1.61, 2.772, -7.557], [3.202, 5.713, -7.591], [-0.034, 5.73, -7.438], [3.225, 3.819, -8.156], [-6.874, 3.836, -8.971], [-1.699, 6.803, -7.724], [-3.324, 5.558, -7.518], [-0.268, 3.977, -8.306], [-3.483, 3.56, -7.606], [-1.363, 0.773, -7.923], [1.594, 6.964, -7.792], [-4.85, 2.789, -5.676], [-3.247, 5.625, -5.49], [-1.612, 2.785, -5.532], [0.003, 5.625, -5.464], [-0.027, 0.014, -5.766], [1.618, 2.756, -5.256], [3.24, 5.652, -5.575], [-6.491, 3.687, -4.964], [3.212, 3.765, -4.953], [-3.227, 3.748, -4.914], [-1.635, 6.581, -4.924], [-1.601, 0.927, -4.92], [0.006, 3.73, -4.94], [1.628, 6.556, -4.898], [-6.478, 3.74, -2.929], [3.239, 3.74, -2.929], [-3.239, 3.74, -2.929], [-1.619, 6.545, -2.929], [-1.619, 0.935, -2.929], [0.0, 3.74, -2.929], [1.619, 6.545, -2.929], [-4.858, 2.805, -2.296], [-3.239, 5.61, -2.296], [-1.619, 2.805, -2.296], [0.0, 5.61, -2.296], [0.0, 0.0, -2.296], [1.619, 2.805, -2.296], [3.239, 5.61, -2.296], [-4.858, 2.805, -0.316], [-3.239, 5.61, -0.316], [-1.619, 2.805, -0.316], [0.0, 5.61, -0.316], [0.0, 0.0, -0.316], [1.619, 2.805, -0.316], [3.239, 5.61, -0.316], [-6.478, 3.74, 0.316], [3.239, 3.74, 0.316], [-3.239, 3.74, 0.316], [-1.619, 6.545, 0.316], [-1.619, 0.935, 0.316], [0.0, 3.74, 0.316], [1.619, 6.545, 0.316], [-6.478, 3.74, 2.296], [3.239, 3.74, 2.296], [-3.239, 3.74, 2.296], [-1.619, 6.545, 2.296], [-1.619, 0.935, 2.296], [0.0, 3.74, 2.296], [1.619, 6.545, 2.296], [-4.858, 2.805, 2.929], [-3.239, 5.61, 2.929], [-1.619, 2.805, 2.929], [0.0, 5.61, 2.929], [0.0, 0.0, 2.929], [1.619, 2.805, 2.929], [3.239, 5.61, 2.929], [-4.856, 2.816, 4.888], [-3.247, 5.612, 4.895], [-1.619, 2.802, 4.892], [-0.012, 5.606, 4.891], [0.005, -0.005, 4.898], [1.626, 2.786, 4.896], [3.235, 5.6, 4.892], [-6.476, 3.729, 5.579], [3.233, 3.735, 5.566], [-3.232, 3.742, 5.559], [-1.629, 6.541, 5.558], [-1.62, 0.933, 5.541], [0.006, 3.731, 5.54], [1.613, 6.552, 5.503], [1.603, 6.579, 7.446], [0.067, 3.745, 7.48], [-1.66, 0.907, 7.482], [-3.253, 3.746, 7.506], [-1.632, 6.497, 7.51], [3.223, 3.766, 7.525], [-6.445, 3.679, 7.538], [0.009, 5.603, 8.123], [3.192, 5.64, 8.137], [6.442, 5.599, 8.179], [-1.586, 2.798, 8.176], [1.632, 2.76, 8.199], [-3.267, 5.599, 8.206], [-4.808, 2.801, 8.222], [0.37, 5.783, 10.092], [1.646, 2.48, 10.112], [-3.384, 5.804, 10.136], [-1.44, 3.031, 10.17], [2.851, 5.889, 10.146], [-1.777, 8.247, 10.216], [-4.722, 2.486, 10.228], [4.382, 4.931, 10.618], [-6.4, 3.368, 10.637], [-1.452, 6.289, 10.664], [0.278, 3.911, 10.767], [-3.099, 3.671, 11.062], [-0.798, 1.523, 11.21], [3.163, 2.72, 11.345], [-3.096, 2.176, 12.425], [3.944, 5.028, 12.485], [-6.095, 3.055, 12.501], [-1.37, 6.68, 12.553], [1.828, 3.378, 12.611], [-0.763, 4.284, 12.626], [-3.746, 4.798, 12.864], [1.364, 6.243, 13.119], [-0.484, 1.224, 13.19], [3.652, 6.444, 14.427], [-4.463, 2.729, 14.411], [-2.824, 7.316, 14.45], [-2.014, 3.154, 14.447], [2.014, 1.736, 14.475], [-0.42, 7.801, 14.528], [0.438, 3.625, 14.521], [2.884, 4.139, 14.556], [-1.226, 5.488, 14.603], [-3.623, 5.033, 16.458], [-0.372, 1.266, 16.538], [1.213, 5.942, 16.523], [-5.718, 3.152, 16.381], [3.99, 5.09, 16.393], [-0.929, 4.0, 16.401], [-3.12, 2.224, 16.36], [-1.526, 6.91, 16.426], [1.764, 3.124, 16.386], [-2.013, 3.141, 18.285], [-0.364, 7.835, 18.278], [2.824, 4.094, 18.254], [-4.426, 2.686, 18.326], [-2.83, 7.365, 18.32], [0.422, 3.605, 18.315], [-6.056, 4.572, 18.273], [3.639, 6.442, 18.307], [-1.178, 5.444, 18.29], [-3.608, 5.03, 20.095], [-0.404, 1.221, 20.039], [1.235, 5.952, 20.005], [-5.794, 3.281, 20.176], [3.83, 4.98, 20.16], [-0.943, 3.93, 20.261], [-2.999, 2.288, 20.233], [-1.413, 6.848, 20.123], [1.773, 3.15, 20.236]]}, "structure_relaxed_in_r2scan": {"lattice_angstrom": [[6.478, 5.61, 0.0], [-8.097, 2.805, 0.0], [-0.993, 3.053, 37.017]], "species": ["Ni", "Ni", "Ni", "Ni", "Ni", "Ni", "Ni", "Ni", "Ni", "Zn", "Sc", "Sc", "Ni", "Ni", "Ni", "Ni", "Ni", "O", "O", "Sc", "O", "O", "O", "Zn", "Zn", "O", "Sc", "Sc", "Zn", "Zn", "O", "O", "O", "O", "O", "O", "O", "Zn", "Zn", "Zn", "O", "Zn", "Zn", "Zn", "Zn", "Zn", "Zn", "Zn", "Zn", "Zn", "Zn", "Zn", "O", "O", "O", "O", "O", "O", "O", "Zn", "Zn", "Zn", "Zn", "Zn", "Zn", "Zn", "O", "O", "O", "O", "O", "O", "O", "Zn", "Zn", "Zn", "Zn", "Zn", "Zn", "Zn", "O", "O", "O", "O", "O", "O", "O", "Zn", "Zn", "Zn", "Zn", "Zn", "Zn", "Zn", "O", "O", "O", "O", "O", "O", "O", "Zn", "Zn", "Zn", "Zn", "Zn", "Zn", "Zn", "O", "O", "O", "O", "O", "O", "O", "Zn", "Zn", "Zn", "Zn", "Zn", "Zn", "Zn", "O", "O", "O", "O", "O", "O", "O", "Zn", "Zn", "Zn", "Sc", "Zn", "Sc", "Zn", "O", "O", "O", "O", "O", "O", "O", "Ni", "Ni", "Ni", "Ni", "Zn", "Zn", "Sc", "Sc", "Sc", "Ni", "Ni", "Ni", "Ni", "Ni", "Ni", "Ni", "Ni", "Ni", "Sc", "Sc", "Sc", "Ni", "Ni", "Ni", "Ni", "Ni", "Ni", "Ni", "Ni", "Ni", "Ni", "Ni", "Ni", "Ni", "Ni", "Ni", "Sc", "Sc", "Sc", "Ni", "Ni", "Ni", "Ni", "Ni", "Ni"], "cartesian_positions_angstrom": [[-1.827, 4.244, -15.066], [-3.52, 6.117, -14.976], [0.495, 4.906, -15.032], [5.449, 5.724, -14.744], [-0.225, 2.412, -14.985], [2.965, 5.286, -14.984], [-4.207, 3.787, -14.858], [-6.618, 3.5, -14.752], [1.396, 7.157, -14.801], [1.91, 3.212, -14.079], [-1.002, 6.631, -13.57], [-2.76, 1.903, -13.361], [3.899, 4.285, -12.983], [-0.457, 3.842, -13.112], [-2.768, 4.773, -13.064], [1.603, 5.492, -12.982], [-5.063, 4.488, -12.795], [4.89, 5.932, -12.668], [-0.738, 7.371, -11.72], [0.157, 0.962, -11.788], [-0.152, 2.975, -11.436], [-6.004, 4.242, -11.111], [-3.134, 2.081, -11.212], [-0.651, 5.774, -10.445], [-3.361, 5.776, -11.105], [1.297, 5.62, -11.06], [1.739, 3.587, -10.852], [-5.223, 2.178, -11.146], [-1.967, 3.71, -11.016], [4.02, 5.949, -10.65], [3.65, 4.145, -10.07], [5.848, 6.336, -9.838], [-5.809, 2.257, -9.246], [1.413, 3.02, -8.734], [-1.6, 2.786, -7.557], [3.212, 5.719, -7.586], [-0.024, 5.751, -7.41], [3.21, 3.816, -8.162], [-6.836, 3.878, -9.063], [-1.69, 6.786, -7.722], [-3.331, 5.561, -7.505], [-0.336, 4.044, -8.426], [-3.456, 3.561, -7.57], [-1.334, 0.783, -7.937], [1.59, 6.938, -7.812], [-4.847, 2.796, -5.668], [-3.253, 5.628, -5.491], [-1.601, 2.788, -5.547], [0.004, 5.622, -5.458], [-0.051, 0.002, -5.743], [1.617, 2.755, -5.266], [3.234, 5.663, -5.584], [-6.499, 3.681, -4.977], [3.203, 3.77, -4.955], [-3.22, 3.75, -4.905], [-1.64, 6.578, -4.913], [-1.609, 0.932, -4.914], [0.012, 3.727, -4.926], [1.628, 6.568, -4.893], [-6.478, 3.74, -2.929], [3.239, 3.74, -2.929], [-3.239, 3.74, -2.929], [-1.619, 6.545, -2.929], [-1.619, 0.935, -2.929], [0.0, 3.74, -2.929], [1.619, 6.545, -2.929], [-4.858, 2.805, -2.296], [-3.239, 5.61, -2.296], [-1.619, 2.805, -2.296], [0.0, 5.61, -2.296], [0.0, 0.0, -2.296], [1.619, 2.805, -2.296], [3.239, 5.61, -2.296], [-4.858, 2.805, -0.316], [-3.239, 5.61, -0.316], [-1.619, 2.805, -0.316], [0.0, 5.61, -0.316], [0.0, 0.0, -0.316], [1.619, 2.805, -0.316], [3.239, 5.61, -0.316], [-6.478, 3.74, 0.316], [3.239, 3.74, 0.316], [-3.239, 3.74, 0.316], [-1.619, 6.545, 0.316], [-1.619, 0.935, 0.316], [0.0, 3.74, 0.316], [1.619, 6.545, 0.316], [-6.478, 3.74, 2.296], [3.239, 3.74, 2.296], [-3.239, 3.74, 2.296], [-1.619, 6.545, 2.296], [-1.619, 0.935, 2.296], [0.0, 3.74, 2.296], [1.619, 6.545, 2.296], [-4.858, 2.805, 2.929], [-3.239, 5.61, 2.929], [-1.619, 2.805, 2.929], [0.0, 5.61, 2.929], [0.0, 0.0, 2.929], [1.619, 2.805, 2.929], [3.239, 5.61, 2.929], [-4.855, 2.815, 4.89], [-3.249, 5.612, 4.899], [-1.619, 2.799, 4.896], [-0.011, 5.606, 4.895], [0.004, -0.003, 4.902], [1.63, 2.784, 4.9], [3.237, 5.599, 4.896], [-6.475, 3.725, 5.58], [3.232, 3.735, 5.57], [-3.231, 3.74, 5.555], [-1.63, 6.541, 5.552], [-1.62, 0.932, 5.55], [0.008, 3.728, 5.535], [1.614, 6.551, 5.502], [1.615, 6.58, 7.451], [0.072, 3.745, 7.477], [-1.663, 0.905, 7.5], [-3.256, 3.747, 7.507], [-1.632, 6.507, 7.511], [3.224, 3.773, 7.54], [-6.441, 3.674, 7.546], [0.012, 5.608, 8.105], [3.187, 5.643, 8.159], [6.446, 5.598, 8.187], [-1.586, 2.805, 8.178], [1.632, 2.754, 8.2], [-3.265, 5.599, 8.201], [-4.803, 2.796, 8.233], [0.364, 5.793, 10.069], [1.649, 2.481, 10.119], [-3.382, 5.8, 10.137], [-1.439, 3.068, 10.161], [2.85, 5.907, 10.2], [-1.778, 8.244, 10.233], [-4.717, 2.507, 10.26], [4.385, 4.93, 10.607], [-6.397, 3.372, 10.634], [-1.448, 6.277, 10.643], [0.297, 3.928, 10.726], [-3.12, 3.709, 11.012], [-0.791, 1.549, 11.185], [3.156, 2.738, 11.343], [-3.154, 2.122, 12.384], [3.926, 5.047, 12.489], [-6.083, 3.05, 12.508], [-1.358, 6.683, 12.55], [1.83, 3.369, 12.631], [-0.729, 4.295, 12.629], [-3.738, 4.776, 12.841], [1.34, 6.232, 13.202], [-0.497, 1.217, 13.16], [3.662, 6.445, 14.449], [-4.455, 2.74, 14.427], [-2.831, 7.32, 14.461], [-2.026, 3.151, 14.41], [2.015, 1.731, 14.478], [-0.432, 7.812, 14.547], [0.436, 3.618, 14.524], [2.878, 4.151, 14.561], [-1.23, 5.492, 14.606], [-3.634, 5.033, 16.485], [-0.378, 1.266, 16.565], [1.216, 5.939, 16.568], [-5.711, 3.164, 16.381], [3.981, 5.084, 16.396], [-0.941, 3.99, 16.389], [-3.107, 2.24, 16.357], [-1.532, 6.896, 16.423], [1.762, 3.123, 16.378], [-2.001, 3.129, 18.29], [-0.369, 7.832, 18.278], [2.825, 4.087, 18.264], [-4.424, 2.693, 18.332], [-2.835, 7.353, 18.329], [0.423, 3.604, 18.313], [-6.057, 4.572, 18.278], [3.635, 6.438, 18.309], [-1.177, 5.445, 18.288], [-3.609, 5.015, 20.109], [-0.417, 1.215, 20.044], [1.231, 5.969, 19.998], [-5.805, 3.283, 20.189], [3.816, 4.968, 20.179], [-0.918, 3.933, 20.273], [-2.995, 2.283, 20.245], [-1.42, 6.848, 20.139], [1.749, 3.145, 20.259]]}}], "notes_on_the_results": {"why_null": "Values of electron_barrier_eV, hole_barrier_eV, barrier_standard_error_eV, barrier_standard_error_is and rough_electron_barrier_at_the_opposite_face_eV that aren't known to be sound are left out.", "notes": ["in cells 1 and 2 one or more of the contact's atoms have at least four O neighbours, as in their oxide, which the mixed layer's thickness can miss; the barrier is that of this reacted interface", "in all of its cells the two crystals have mixed, so the interface isn't abrupt: the barrier there is that of the mixed layer found, and not of the contact's own crystal and face, and the interface energy includes the heat of that reaction, as far as this thin cell and short search let it go", "the search could add or remove atoms at the chemical potentials given, as if from a reservoir, and the interface energy includes what that gained; had the two crystals been their only source, with pure elements left over, the same cells would give −0.18 J/m², or less if those elements reacted in turn", "the learned potential has no spin; in r²SCAN the moments were started parallel, and some may have turned over; no other start was tried, though another order may lie lower, and the real crystal may be antiferromagnetic or nonmagnetic"]}, "run_times": ["structure search with the learned potential PET-MAD, 2 runs (167 to 188 atoms): 511 to 807 s each on 16 vCPUs (Intel Xeon).", "r²SCAN relaxation in our DFT code, 2 runs (167 to 188 atoms): 508 to 527 s each on 16 vCPUs (Intel Xeon).", "r²SCAN single point in our DFT code (167 atoms): 3,272 s on 60 vCPUs (Intel Xeon).", "r²SCAN single point in our DFT code (188 atoms): 675 s on 60 vCPUs (Intel Xeon).", "r²SCAN relaxation of the bulk contact, strained and unstrained, in our DFT code, 2 runs (6 atoms): 99 to 414 s each on 4 vCPUs (Intel Xeon)."]}